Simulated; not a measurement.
{"step": "CCCHCO* → CHCO* + C2*", "face": "W(110)", "about": "Part of a network of reactions for the thermal atomic layer deposition of W on itself. The slab was cut from the crystal at rev-vdW-DF2's lattice (a = 3.172 Å), and is 6.7 Å thick, with its lowest 50% of atoms held. In rev-vdW-DF2's tests of this slab with Cl, CO and an adatom, a finer k-mesh than the energies' moved an energy of adsorption by up to 0.04 eV (2.1%), a wider cell (where the site was the same) by 0.010 eV (0.5%), and more held layers by 0.02 eV (0.8%), where the percentages are of those energies' mean size.", "method": "Plane-wave PAW DFT in our DFT code. rev-vdW-DF2 made the structures and vibrations, from starts that learned potentials proposed, and r²SCAN+rVV10, optB88-vdW and RPBE are single points on those structures. optB88-vdW is close kin to rev-vdW-DF2, so their agreement shows little, and RPBE has no dispersion, so it binds large fragments too weakly. A star marks what is adsorbed. Each fragment is alone in its cell on a clean face, where a film that grows is crowded and rough. Energies are electronic, with no zero-point energy unless they say so. The slab is W64, with its lowest 32 atoms held, in a cell of 1.14 nm² by 22.5 Å, with a dipole correction. Its k-mesh is 3×3 for structures and 3×3 for energies, which are extrapolated from a Gaussian smearing of 0.2 eV. Each energy had a search for lower electronic states. rev-vdW-DF2's also tested for a magnet, and the other methods have spin only where it found one. Wavenumbers are with the slab held still, so by the reduced mass the stretch of a bond to one of its atoms is too low, by up to about half where that atom is much the lighter. Reactants and products are each at their lowest found, and apart, from runs that aren't among those timed here. Atoms count as bonded within 1.22 times the sum of their covalent radii plus 0.1 Å, and hollows of different stacking aren't told apart.", "search": "The learned potential PET-MAD began 18 scans and 40 guesses with the bonds half made, and refined the lowest, which it also tried at 24 other places. Another learned potential climbed from 32 copies of the lowest tops. DFT tried 1 of the lowest paths, and a lower one may exist. Moves between sites and conformers are taken to be faster than the step. One calculator jumped between all these structures, which is the likely cause of any warning on its trajectory's energy.", "known_errors": ["Against 15 barriers of small molecules on Ru, Rh, Ir and NiAl, derived from measurements (three are those of functionals that match molecular beams, one of them RPBE), the mean absolute error was 0.41 eV (46% of the mean size) in rev-vdW-DF2, 0.50 (55%) in r²SCAN+rVV10, 0.35 (39%) in optB88-vdW and 0.16 (18%) in RPBE. On average rev-vdW-DF2 put the 7 from the gas 0.56 eV (77%) too low, the 5 splittings on the surface 0.29 eV (31%) too low and the 3 recombinations 0.28 eV (22%) too high. In rev-vdW-DF2, 29 differences between them of over 0.2 eV (0.87 on average) were 58% off, and 86% had the right sign. So rev-vdW-DF2 missed our pass mark (0.2 eV and 25%, with differences under 50% off and 85% right in sign). RPBE met it. Trends between faces are barely tested. No measured case had a halogen, a precursor or a large ligand, or was on Mo or a silicide.", "A random 162 steps were searched again on PET-MAD alone, about three times as hard and from another seed. In rev-vdW-DF2 its top was over 0.1 eV lower (about 14% of a typical barrier) in 24, and that much higher in 11. Only 10 of the lower ones were converged saddles that lead to the products, and those were at most 0.5 eV lower.", "As a test of the program alone, VASP made r²SCAN+rVV10 single points on the same structures for 1099 steps of smaller fragments without spin. Its barriers differed from our DFT code's by a mean 0.004 eV (0.6% of their mean size), and by at most 0.03."], "outcome": "The top is a saddle that was converged on DFT's forces, with a negative curvature along its mode. DFT relaxations from its two sides gave the structures before and after it. Those could stop at 0.05 eV/Å, so either may be a shelf and no true minimum.", "top_above_the_reactants_eV": {"rev-vdW-DF2": 0.76, "r²SCAN+rVV10": 0.74, "optB88-vdW": 0.82, "RPBE": 0.79, "range": "0.08 eV, 10% of their mean size (0.08 eV without RPBE)"}, "reaction_energy_eV": {"rev-vdW-DF2": -0.9, "r²SCAN+rVV10": -1.12, "optB88-vdW": -0.86, "RPBE": -0.96, "range": "0.26 eV, 27% of their mean size (0.26 eV without RPBE)", "signs": "agree"}, "rates": {"about": "By transition-state theory, at kT/h over the highest in free energy of the top and the two sides, with no tunnelling, diffusion or count of equivalent paths. Where two fragments meet, a constant is per site, and is to be multiplied by both coverages. The adsorbate's atoms vibrate harmonically on a rigid slab, with imaginary modes and those under 50 cm⁻¹ raised to that, which understates the entropy of what is loosely bound.", "°C": [200, 300, 400], "forward": {"rev-vdW-DF2_zero_point_change_to_the_top_eV": -0.06, "rev-vdW-DF2_prefactor_over_the_top_at_300_°C_per_s": "1.1e+13", "log10_rate_constant_per_s": {"rev-vdW-DF2": [5.6, 6.9, 7.9], "r²SCAN+rVV10": [5.7, 7.1, 8.0], "optB88-vdW": [4.9, 6.4, 7.4], "RPBE": [5.3, 6.7, 7.7], "range": [0.8, 0.7, 0.6], "range_without_RPBE": [0.8, 0.7, 0.6]}}, "backward": {"rev-vdW-DF2_zero_point_change_to_the_top_eV": -0.02, "rev-vdW-DF2_prefactor_over_the_top_at_300_°C_per_s": "7.3e+12", "log10_rate_constant_per_s": {"rev-vdW-DF2": [-4.6, -1.5, 0.7], "r²SCAN+rVV10": [-6.8, -3.3, -0.9], "optB88-vdW": [-4.8, -1.7, 0.5], "RPBE": [-5.5, -2.3, 0.0], "range": [2.2, 1.8, 1.6], "range_without_RPBE": [2.2, 1.8, 1.6]}}}, "in_rev-vdW-DF2": {"apart": {"CCCHCO*": "C to 3 W (×3); C to 1 W; O to 1 W", "CHCO*": "C to 3 W (×2); O to 1 W", "C2*": "C to 3 W (×2)"}, "along_the_path": {"before": {"eV_against_the_top_on_the_structures_mesh": -0.15, "parting_C2–C3_Å": 1.48, "bonded": "C to 3 W (×3); C to 2 W; O to 1 W"}, "top": {"eV_against_the_top_on_the_structures_mesh": 0.0, "parting_C2–C3_Å": 1.78, "bonded": "C to 3 W (×4); O to 1 W"}, "after": {"eV_against_the_top_on_the_structures_mesh": -0.39, "parting_C2–C3_Å": 2.45, "bonded": "C to 3 W (×4); O to 1 W"}}, "at_the_top": {"bonds_to_the_slab_Å": {"C1–W(s)": [2.05, 2.21, 2.23], "C2–W(s)": [2.14, 2.26, 2.27], "C3–W(s)": [2.26, 2.48, 2.51], "C5–W(s)": [2.15, 2.19, 2.38], "O6–W(s)": [2.15]}, "own_bonds_Å": {"C1–C2": 1.37, "C2–C3": 1.78, "C3–H4": 1.1, "C3–C5": 1.46, "C5–O6": 1.32}, "bader_charge_e": -2.62, "bader_charges_e": {"C1": -0.78, "C2": -0.63, "C3": -0.36, "H4": 0.11, "C5": 0.06, "O6": -1.02}, "work_function_eV": {"clean": 5.02, "with_it": 5.05}, "d_band_centre_of_the_bonded_atoms_when_clean_eV": 0.0, "largest_move_of_a_slab_atom_Å": 0.15, "wavenumbers_cm-1": "311i 183 262 285 301 334 426 439 469 498 574 622 852 941 1114 1268 1300 2999", "structure_Å": "C1 0.00 0.00 1.37; C2 1.12 -0.78 1.45; C3 2.69 0.01 1.75; H4 2.53 0.34 2.79; C5 3.95 -0.66 1.49; O6 4.75 -1.43 2.21; W(s) -0.36 -1.71 0.02; W(s) -1.29 0.95 0.09; W(s) 1.52 0.99 0.08; W(s) 2.41 -1.80 0.08; W(s) 4.26 0.93 0.02; W(s) 5.20 -1.74 0.13"}}, "run_times": ["a search for a fragment's poses with the learned potential PET-MAD (70 atoms): 344 s on 16 vCPUs (AMD EPYC).", "a search for a step's saddles with the learned potential PET-MAD (70 atoms): 383 s on 16 vCPUs (AMD EPYC).", "rev-vdW-DF2 search for a saddle and its ends in our DFT code, with the learned potential PET-MAD choosing the steps (70 atoms): 1,409 s on 16 vCPUs (Intel Xeon).", "rev-vdW-DF2 relaxation of a slab in our DFT code (64 atoms): 78 s on 16 vCPUs (Intel Xeon).", "rev-vdW-DF2 single point on a slab in our DFT code, with a search for lower electronic states, 3 runs (64 to 70 atoms): 35 to 526 s each on 16 vCPUs (AMD EPYC).", "r²SCAN+rVV10 single point on a slab in our DFT code, with a search for lower electronic states, 2 runs (64 to 70 atoms): 156 to 196 s each on 16 vCPUs (Intel Xeon).", "optB88-vdW single point on a slab in our DFT code, with a search for lower electronic states, 2 runs (64 to 70 atoms): 75 to 94 s each on 16 vCPUs (AMD EPYC, Intel Xeon).", "RPBE single point on a slab in our DFT code, with a search for lower electronic states, 2 runs (64 to 70 atoms): 36 to 47 s each on 16 vCPUs (AMD EPYC, Intel Xeon).", "searches for saddles and their ends with a learned potential, and not DFT (70 atoms): 18 s on one shared H100.", "rev-vdW-DF2 force constants of an adsorbate by finite differences in our DFT code (70 atoms): 2,967 s on 16 vCPUs (Intel Xeon)."]}